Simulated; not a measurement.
{"film": "amorphous In–Ga oxide (In:Ga = 1:2)", "defect": "one H in an oxygen vacancy", "method": "Plane-wave PAW DFT in VASP 6.6.1, with the potentials In_d, Ga_d_GW, Zn, O and H, at 450 eV, in a periodic amorphous cell of about 72 metal atoms, made self-consistent at the one k-point (¼, ¼, ¼). Each run begins with a rough one in PBEsol, which in a charged cell gives a BRMIX warning, as it starts from neutral atoms. Every run is a single point at a structure that r²SCAN relaxed in our DFT code, in a cell that a learned potential had quenched. A defect's structure is a minimum from a search about one site. It needn't be the lowest there, nor its charge the stable one. The cell has one defect for about 100 O, and a uniform background cancels any charge. Its O are matched to the perfect film's by the least movement, which also names any vacant site, and a distance from the defect is from the nearest of that site and its H. r²SCAN and LAK are meta-GGAs, and HSE06 is a screened hybrid. A quadrupole coupling, as NMR sees it, is C_Q = eQV_zz/h, where V_zz is the largest principal value in size of the electric field gradient at the nucleus, with the atoms at rest and no spin. η is that tensor's asymmetry, from 0 to 1, and near 1 the sign of C_Q means little. Q is 2.85783 for ²H, −25.58 for ¹⁷O, 772 for ¹¹⁵In, 107 for ⁷¹Ga and 122 for ⁶⁷Zn, in mb (Pyykkö, Mol. Phys. 116, 1328, 2018), the last good to 8%. The cores are frozen, so their polarisation is left out. The atoms described are any H, any hydroxyl's O, the nearest metal to any H on metal and, where electrons are trapped, the nearby metal or pair of metals whose spheres gain most s electrons in r²SCAN. Beside an H, those must also match the metals that hold the electrons in our DFT code. If that leaves no O or no metal, the most changed one is added, which is that within 4 Å whose 1s level the defect moves most, up or down. In, Ga and Zn count as bonded to O within 2.65, 2.35 and 2.5 Å, and to H within 2.45, 2.2 and 2.25, and H to O within 1.3.", "film's_making": "The film is modelled by 8 cubic, periodic and stoichiometric cells of 180 atoms, with no surface and no hydrogen of their own. A learned potential cooled each from a melt, at 10 K/ps from 1,900 to 700 K, at no pressure. r²SCAN relaxed the cells to zero pressure, though a cube keeps a shear stress of about 1 GPa, and aged them: it put a vacancy (neutral, and +2) or a proton at each O, or a hydride beside each metal atom, relaxed, undid that and relaxed again, and kept any form that was over 0.04 eV lower with no O–O or metal–metal bond. A wider search can still find lower ones. A sputtered or ALD film isn't made so, and its structure may differ.", "known_errors": "Against PySCF's r²SCAN with all electrons in 11 small molecules, the gradients at In, Ga and Zn were on average 10 to 12% too small with the usual potentials, and 2 to 4% with semicore ones, which free the next s and p shells. With either they were about 4% too small at O, and 3% too large at H. In four cells of amorphous InGaZnO₄, semicore potentials raised In's by 10%, Ga's by 9% and Zn's by 4%. No value here is corrected for that. In five defects' cells with the usual potentials, a cutoff of 600 eV or four k-points moved an element's in r²SCAN by under 1% on average. No larger cell was tried, and no second code has repeated a film.", "lab_check": "Against seven measured couplings of Zn, Ga and O in crystalline oxides and hydroxides, r²SCAN's median miss was 20%, which misses our bar of 15%, LAK's 20% and HSE06's 18%. r²SCAN's were 20 to 26% too small at three Ga, 43% at the one Zn, and up to 17% too large at three O. With semicore potentials, which we tried afterwards, its median miss was 18%. We found none at In or H, or in a film.", "series": "Quadrupole couplings: single H atoms in oxygen vacancies in amorphous In–Ga oxide (In:Ga = 1:2)", "cell": {"name": "cell 2, site 166", "atoms_with_no_defect": "In24 Ga48 O108", "side_Å": 13.1, "film's_density_g/cm³": 5.82}, "charge": "−1", "hydrogen_is": "H on metal", "metals_about_the_vacant_site_in_the_perfect_film": "Ga4", "atoms_within_4_Å_of_the_defect_or_described_below,_by_their_numbers_in_this_cell,_xyz_in_Å": "the vacant site: 0.37 -0.17 -0.07; H 179: 0.00 0.00 0.00; Ga 51: 0.72 1.43 0.48; Ga 56: -0.86 0.36 -1.55; Ga 55: 1.27 -1.85 -1.10; Ga 48: 0.22 -1.26 1.88; O 95: -0.60 -1.51 -1.68; O 103: 1.29 0.28 2.08; O 113: 0.99 -2.38 0.67; O 140: -0.19 2.13 -1.14; O 118: 1.71 -0.34 -2.36; O 74: 2.46 1.56 -0.11; O 88: -1.57 -1.03 1.96; O 82: -2.59 0.38 -0.85; O 168: -0.21 2.34 1.74; Ga 43: -2.77 -0.03 0.97; O 107: 3.25 -1.43 -0.53; Ga 42: 3.64 0.20 0.27; O 108: -0.85 0.81 -3.38; Ga 31: 0.88 1.69 3.28; In 12: 2.23 2.77 -1.86; Ga 49: 0.98 0.46 -3.95; O 143: 1.01 -1.92 3.45; O 138: -3.12 1.44 2.02; O 119: 1.82 -3.08 -2.39; In 0: 1.28 5.21 -2.68", "about_this_form": ["A wider search in r²SCAN has since found a lower form at this site and charge.", "In r²SCAN this form's highest filled level lies over the conduction edge or within 0.3 eV of it, so in a larger cell the band may take its electrons.", "Its H is bonded as at charge +1, and metals nearby trap the two further electrons. Except in Ga-rich films with no In, such forms nearly always lie over their site's form at +1 in HSE06, even with the Fermi level at the conduction edge."], "nuclei": [{"nucleus": "²H of atom 179", "is": "an H on metal", "neighbours_(and_how_many_O_each_metal_has)": "Ga at 1.68 Å (4 O), Ga at 1.80 Å (4 O); nearest O at 2.34 and 2.43 Å", "C_Q_MHz": {"r²SCAN": -0.044, "LAK": -0.045, "HSE06": -0.045}, "η": {"r²SCAN": 0.84, "LAK": 0.85, "HSE06": 0.84}}, {"nucleus": "¹⁷O of atom 113", "is": "the most changed O within 4 Å", "neighbours_(and_how_many_O_each_metal_has)": "Ga at 1.82 Å (4 O), Ga at 1.87 Å (5 O), Ga at 2.10 Å (5 O)", "from_the_defect_Å": 2.42, "in_the_perfect_film": "Ga at 1.86 Å (5 O), Ga at 1.89 Å (6 O), Ga at 1.94 Å (5 O)", "moved_from_there_Å": 0.19, "in_the_perfect_film_in_r²SCAN": {"C_Q_MHz": 5.26, "η": 0.2}, "C_Q_MHz": {"r²SCAN": 6.25, "LAK": 5.85, "HSE06": 6.45}, "η": {"r²SCAN": 0.22, "LAK": 0.23, "HSE06": 0.23}}, {"nucleus": "⁷¹Ga of atom 51", "is": "the nearest metal to an H on metal", "neighbours": "O at 1.80, 1.84, 1.99 and 2.05 Å; H at 1.68 Å; nearest metal Ga at 2.79 Å", "from_the_defect_Å": 1.68, "in_the_perfect_film": "O at 1.81, 1.84, 1.88 and 1.89 Å; nearest metal Ga at 2.82 Å", "moved_from_there_Å": 0.36, "in_the_perfect_film_in_r²SCAN": {"C_Q_MHz": -22.6, "η": 0.56}, "C_Q_MHz": {"r²SCAN": -23.4, "LAK": -23.6, "HSE06": -24.5}, "η": {"r²SCAN": 0.33, "LAK": 0.35, "HSE06": 0.33}}, {"nucleus": "¹¹⁵In of atom 12", "is": "a metal with a share of the trapped electrons", "neighbours": "O at 2.11, 2.14, 2.14 and 2.60 Å; nearest metal In at 2.75 Å", "from_the_defect_Å": 3.91, "in_the_perfect_film": "O at 2.05, 2.08, 2.10, 2.19 and 2.20 Å; nearest metal Ga at 2.99 Å", "moved_from_there_Å": 1.85, "s_electrons_gained_in_r²SCAN": 0.19, "in_the_perfect_film_in_r²SCAN": {"C_Q_MHz": -250, "η": 0.56}, "C_Q_MHz": {"r²SCAN": -207, "LAK": -225, "HSE06": -231}, "η": {"r²SCAN": 0.71, "LAK": 0.65, "HSE06": 0.67}}, {"nucleus": "¹¹⁵In of atom 0", "is": "a metal with a share of the trapped electrons", "neighbours": "O at 2.11, 2.17, 2.19, 2.24 and 2.27 Å; nearest metal In at 2.75 Å", "from_the_defect_Å": 6.0, "in_the_perfect_film": "O at 2.04, 2.11, 2.12, 2.13 and 2.19 Å; nearest metal Ga at 3.02 Å", "moved_from_there_Å": 0.26, "s_electrons_gained_in_r²SCAN": 0.06, "in_the_perfect_film_in_r²SCAN": {"C_Q_MHz": 323, "η": 0.62}, "C_Q_MHz": {"r²SCAN": 175, "LAK": 183, "HSE06": 190}, "η": {"r²SCAN": 0.2, "LAK": 0.31, "HSE06": 0.29}}], "other_atoms_within_4_Å": {"columns": "the atom (and its neighbours), its distance from the defect in Å, C_Q in MHz in the perfect film in r²SCAN, the same here in r²SCAN, LAK and HSE06, and η here in r²SCAN", "rows": ["Ga 56 (4 O and 1 H, was 5 O) 1.80 -11.0 14.9 14.9 15.3 0.71", "Ga 55 (5 O, was 6 O) 2.16 13.2 -18.5 -18.7 -19.2 0.57", "Ga 48 (4 O, was 5 O) 2.25 9.1 19.4 19.6 19.8 0.56", "O 95 (Ga3) 2.31 4.35 4.88 4.59 5.00 0.25", "O 103 (InGa3, was InGa2) 2.38 -3.16 -3.00 -2.88 -3.09 0.41", "O 140 (InGa3, was Ga3) 2.43 4.90 4.33 4.16 4.50 0.80", "O 118 (InGa2, was In2Ga2) 2.65 -1.50 5.44 5.17 5.60 0.48", "O 74 (InGa2) 2.71 4.97 5.31 4.89 5.53 0.59", "O 88 (Ga3) 2.71 6.54 6.55 6.13 6.75 0.51", "O 82 (InGa2) 2.75 5.37 4.97 4.66 5.18 0.40", "O 168 (InGa2) 2.92 5.87 5.29 4.87 5.53 0.45", "Ga 43 (4 O) 2.94 9.6 7.4 7.4 7.6 0.62", "O 107 (In2Ga2, was InGa2) 3.17 5.07 4.25 4.05 4.38 0.29", "Ga 42 (4 O) 3.31 20.3 6.9 7.0 7.3 0.76", "O 108 (Ga3) 3.58 6.08 6.04 5.73 6.19 0.36", "Ga 31 (5 O) 3.80 -14.2 -12.0 -12.1 -12.5 0.84", "Ga 49 (5 O) 3.97 -17.0 -26.9 -27.2 -28.1 0.71", "O 143 (InGa2) 3.99 4.86 4.78 4.46 4.97 0.47", "O 138 (In2Ga) 3.99 6.37 6.30 5.86 6.54 0.12", "O 119 (InGa2) 4.00 4.91 4.28 4.05 4.44 0.55"]}, "run_times": ["r²SCAN ground state, with core levels and field gradients, in VASP, 2 runs (180 atoms): 780 to 805 s each on 16 vCPUs (AMD EPYC).", "LAK ground state, with core levels and field gradients, in VASP (180 atoms): 938 s on 16 vCPUs (Intel Xeon).", "HSE06 ground state, with core levels and field gradients, in VASP (180 atoms): 3,425 s on 16 vCPUs (AMD EPYC)."]}